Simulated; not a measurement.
{"material": "amorphous SiO₂/largely crystalline HfO₂ with an oxide layer of 75% Eu and 25% Ga", "family": "dipole layers between amorphous silica and largely crystalline hafnia", "design": {"dopant": "Ga", "codopant": "Eu", "share": 75}, "added_cations_1e14_per_cm2": {"Eu": 5.44, "Ga": 1.81}, "method": "Learned potentials made this structure. NEP89 quenched the two films, and PET-MAD relaxed them, and then, with every mass set to 25 u, melted the middle of the stack at 5000 K, held it at 3200 K for 4.5 ps, cooled it to 1400 K in 9 ps and then to 100 K, and relaxed it. r²SCAN in VASP at 420 eV (PAW, Γ point, dipole correction) then relaxed it for up to 12 steps, towards 0.12 eV/Å. Atoms tagged 0 stayed where the potentials put them, and those tagged 2 moved as one body. A threshold shift is the vacuum step of a blank, which is the same stack with a layer of HfO₂, less this stack's. The learned potential is poor for open 4f shells, so it melted Y in place of Eu, and only the DFT relaxation tells the two apart. There Eu is trivalent, with its 4f electrons held in the core, so their levels are left out of the gap. Our DFT code has no PAW file of Eu, Gd or Yb with 4f in the core, so VASP calculated these cells. The undoped ones are our DFT code's.", "check_against_measurements": "This method missed its check: for six elements, differences between mean shifts were 0.32 V off, where 0.25 was allowed and predicting no change gives 0.44. That supports a large change's direction, and not its size. The other quantities are unchecked. No measured shift was compared for Eu. No measured shift was compared for Ga.", "limits": "There is no silicon channel, gate metal or fixed charge, and the layer was put at the interface by hand. The potentials have no explicit long-range electrostatics. PET-MAD's energies favour large dipoles more than r²SCAN's do, so it probably exaggerates differences between layers. The slab's free faces can set its gap. The melt's height is fixed by an assumed volume for each oxide, which the added thickness mostly repeats.", "note": "This is one small glass. Its step scatters from glass to glass by 0.6 to 1.2 V, depending on the layer, so only the mean of many is a prediction. A state's shares are of its weight inside VASP's PAW spheres, and another division would give other shares.", "zero_of_the_shifts": "The blank only adds HfO₂ to HfO₂, which should shift nothing, yet its vacuum step lies 0.26 ± 0.05 V from that of the stack with no layer, for an unknown cause. So the zero of these shifts is unsure by about that much, and those from the blank were mostly more negative than the measured ones.", "threshold_shift_of_all_cells_V": {"mean": -0.338, "standard_error": 0.074, "cells": 128, "mean_from_the_stack_with_no_layer": -0.073}, "r2SCAN": {"vacuum_step_hafnia_less_silica_eV": -2.16, "slab_gap_eV": 4.038, "highest_filled_state_shares": {"O": 0.97, "Si": 0.01, "Hf": 0.0, "Ga": 0.0, "Eu": 0.01}, "lowest_empty_state_shares": {"O": 0.18, "Si": 0.0, "Hf": 0.4, "Ga": 0.06, "Eu": 0.36}, "threshold_shift_V": 1.413, "largest_force_left_eV_per_angstrom": 0.132, "dopants": {"Eu": {"effective_coordination_number": 5.11, "oxygen_bond_angstrom": 2.284, "share_of_its_oxygens_on_Si": 0.38, "share_of_its_oxygens_on_Hf": 0.54}, "Ga": {"effective_coordination_number": 3.93, "oxygen_bond_angstrom": 1.859, "share_of_its_oxygens_on_Si": 0.25, "share_of_its_oxygens_on_Hf": 0.38}}, "Si_O_Si_bridges": 43, "oxygens_on_one_Si": 10, "O_O_bonds": 0}, "structure_from_the_learned_potentials": {"cell_angstrom": [10.5, 10.5, 29.0], "elements": "O Si Si O Si Si O O O O O O O O Si Si O Si O O Si O Si O O O O O O O O O Si Si Si Si O Si O O O O O O O O O Si Si Si O O Si O Si Si Si O O Si O Si O O O O O O O O Si O O O O Hf O Hf Hf O O Hf O O Hf O O O O O O O O O Hf O O O O Hf Hf O Hf Hf Hf O O Hf O Hf O O Hf Hf Hf O Hf O Hf Hf O Hf O O O O O O O O O O O O Hf O O Hf O O Hf Hf O O Ga Eu Ga O Eu O O O Eu Eu O Eu O O O O O O Eu O", "tags": "00111101010010011110101010000111100000111001111110000100010111100000100121211221211121122222111212121221122221222221121211111112212111122221121211111111111111111111", "positions_angstrom": [[3.792, 8.636, 7.657], [7.759, 6.128, 5.924], [9.721, 1.178, 9.448], [6.209, 9.253, 12.314], [10.41, 8.806, 8.913], [2.401, 8.98, 10.654], [2.529, 9.743, 5.728], [4.072, 5.225, 9.885], [0.84, 8.974, 7.532], [9.631, 7.378, 8.968], [9.82, 1.981, 8.06], [0.315, 0.647, 6.04], [0.862, 8.881, 10.21], [5.934, 2.507, 5.634], [5.158, 8.145, 8.399], [5.925, 0.368, 11.984], [1.998, 1.43, 12.484], [3.182, 1.063, 9.079], [4.464, 0.641, 12.63], [5.305, 6.587, 8.016], [1.515, 2.205, 11.136], [7.894, 6.068, 7.535], [3.575, 6.244, 11.102], [7.062, 10.428, 5.588], [6.539, 3.134, 9.7], [6.581, 5.103, 5.476], [7.075, 1.338, 7.786], [5.059, 8.904, 5.351], [7.426, 7.683, 5.515], [5.581, 8.34, 9.953], [4.881, 6.816, 11.938], [6.099, 0.702, 10.409], [7.984, 3.547, 10.391], [0.003, 4.905, 6.063], [1.467, 10.311, 6.813], [2.9, 5.617, 5.857], [6.392, 8.9, 7.656], [5.436, 4.038, 5.942], [3.023, 7.545, 10.27], [7.44, 7.09, 11.646], [8.711, 2.082, 10.349], [0.161, 3.307, 5.91], [8.515, 2.015, 5.737], [7.958, 4.053, 11.959], [2.549, 9.315, 12.234], [0.563, 1.157, 10.326], [2.792, 2.29, 10.079], [2.446, 3.655, 16.223], [6.09, 1.668, 9.066], [7.073, 1.446, 6.168], [10.377, 5.223, 7.662], [4.625, 1.343, 8.366], [3.629, 8.592, 6.021], [8.718, 4.805, 9.652], [6.535, 8.962, 6.017], [9.963, 1.967, 6.44], [4.356, 5.309, 8.281], [2.59, 0.042, 14.561], [9.2, 5.596, 5.342], [2.926, 0.209, 13.011], [3.22, 10.173, 9.914], [6.034, 7.837, 11.43], [9.404, 10.105, 9.08], [1.372, 5.433, 5.389], [4.016, 4.548, 5.27], [2.956, 5.472, 7.483], [5.168, 4.098, 7.557], [2.117, 0.875, 7.887], [0.781, 3.516, 11.628], [3.246, 7.139, 5.45], [9.157, 5.873, 8.515], [7.006, 1.098, 12.958], [4.296, 7.377, 23.73], [9.728, 3.767, 17.936], [0.798, 10.191, 23.685], [6.114, 0.01, 19.594], [0.616, 6.292, 19.453], [0.798, 3.571, 22.195], [4.298, 8.823, 22.208], [7.924, 1.003, 19.526], [6.05, 4.986, 21.713], [2.512, 5.253, 19.556], [7.803, 8.211, 15.964], [7.814, 1.356, 15.597], [4.297, 3.57, 22.197], [2.675, 9.16, 18.109], [2.671, 6.652, 18.018], [6.05, 10.236, 21.723], [0.797, 4.936, 23.67], [7.796, 10.19, 23.684], [7.8, 4.937, 23.67], [2.548, 4.985, 21.714], [5.932, 3.896, 18.096], [9.511, 8.755, 18.18], [4.292, 7.836, 18.499], [7.795, 2.133, 23.726], [0.802, 8.482, 16.193], [7.795, 7.377, 23.728], [2.301, 4.015, 17.907], [6.047, 6.232, 23.3], [7.642, 7.938, 18.069], [4.296, 2.131, 23.728], [0.798, 8.824, 22.21], [2.606, 10.497, 19.668], [0.831, 2.403, 18.378], [2.548, 2.456, 21.913], [9.548, 7.71, 21.918], [7.798, 8.824, 22.209], [9.546, 10.236, 21.728], [6.115, 5.188, 19.57], [6.047, 7.71, 21.917], [2.547, 10.237, 21.726], [9.547, 6.231, 23.3], [9.546, 0.989, 23.309], [2.547, 6.232, 23.3], [0.882, 9.025, 19.974], [9.517, 5.003, 19.61], [0.798, 2.133, 23.725], [9.588, 10.333, 19.545], [6.047, 0.985, 23.307], [4.308, 9.068, 20.102], [9.651, 7.726, 15.264], [1.346, 2.425, 16.236], [5.968, 9.086, 18.086], [0.815, 3.799, 20.04], [4.374, 1.1, 19.955], [7.728, 9.011, 19.999], [9.547, 2.458, 21.914], [4.302, 10.189, 23.682], [5.862, 1.266, 17.932], [4.299, 4.936, 23.67], [4.365, 6.346, 19.865], [7.676, 4.001, 16.215], [0.777, 1.053, 19.913], [0.984, 7.904, 18.166], [9.548, 4.985, 21.712], [6.046, 2.457, 21.914], [7.796, 3.572, 22.195], [2.548, 7.711, 21.918], [4.175, 3.834, 19.983], [4.37, 2.496, 18.388], [2.547, 0.987, 23.308], [7.923, 6.288, 19.233], [0.798, 7.377, 23.729], [9.463, 4.579, 16.188], [7.824, 3.011, 14.053], [7.853, 5.802, 12.833], [7.794, 3.907, 20.086], [5.764, 4.956, 16.087], [9.806, 3.792, 14.574], [9.612, 9.664, 14.513], [2.629, 1.412, 18.184], [0.907, 4.875, 13.264], [7.83, 2.229, 17.621], [2.073, 4.764, 15.158], [7.523, 10.087, 14.578], [5.84, 6.561, 17.688], [2.516, 5.703, 12.136], [9.988, 0.968, 17.719], [9.744, 6.303, 16.758], [4.07, 3.335, 16.289], [9.499, 6.444, 13.684], [0.798, 0.199, 15.645], [6.714, 5.08, 14.094]]}, "structure_after_r2SCAN": {"cell_angstrom": [10.5, 10.5, 29.0], "elements": "O Si Si O Si Si O O O O O O O O Si Si O Si O O Si O Si O O O O O O O O O Si Si Si Si O Si O O O O O O O O O Si Si Si O O Si O Si Si Si O O Si O Si O O O O O O O O Si O O O O Hf O Hf Hf O O Hf O O Hf O O O O O O O O O Hf O O O O Hf Hf O Hf Hf Hf O O Hf O Hf O O Hf Hf Hf O Hf O Hf Hf O Hf O O O O O O O O O O O O Hf O O Hf O O Hf Hf O O Ga Eu Ga O Eu O O O Eu Eu O Eu O O O O O O Eu O", "tags": "00111101010010011110101010000111100000111001111110000100010111100000100121211221211121122222111212121221122221222221121211111112212111122221121211111111111111111111", "positions_angstrom": [[3.792, 8.636, 7.657], [7.759, 6.128, 5.924], [9.72, 1.119, 9.412], [6.164, 9.134, 12.282], [10.411, 8.774, 8.899], [2.424, 8.879, 10.58], [2.529, 9.743, 5.728], [4.103, 5.138, 9.874], [0.84, 8.974, 7.532], [9.621, 7.359, 8.986], [9.82, 1.981, 8.06], [0.315, 0.647, 6.04], [0.872, 8.803, 10.193], [5.934, 2.507, 5.634], [5.158, 8.145, 8.399], [5.926, 0.244, 11.873], [1.953, 1.239, 12.501], [3.198, 1.002, 9.068], [4.464, 0.574, 12.474], [5.305, 6.587, 8.016], [1.514, 2.041, 11.142], [7.894, 6.068, 7.535], [3.589, 6.165, 11.052], [7.062, 10.428, 5.588], [6.518, 3.088, 9.688], [6.581, 5.103, 5.476], [7.075, 1.338, 7.786], [5.059, 8.904, 5.351], [7.426, 7.683, 5.515], [5.585, 8.313, 9.946], [4.884, 6.736, 11.902], [6.131, 0.589, 10.317], [7.993, 3.476, 10.303], [0.003, 4.905, 6.063], [1.467, 10.311, 6.813], [2.9, 5.617, 5.857], [6.392, 8.9, 7.656], [5.436, 4.038, 5.942], [3.051, 7.45, 10.184], [7.442, 6.992, 11.583], [8.693, 2.0, 10.303], [0.161, 3.307, 5.91], [8.515, 2.015, 5.737], [7.989, 3.935, 11.861], [2.607, 9.17, 12.161], [0.552, 1.038, 10.303], [2.815, 2.164, 10.139], [2.464, 3.097, 15.97], [6.088, 1.63, 9.044], [7.073, 1.446, 6.168], [10.377, 5.223, 7.662], [4.625, 1.343, 8.366], [3.629, 8.592, 6.021], [8.711, 4.755, 9.6], [6.535, 8.962, 6.017], [9.963, 1.967, 6.44], [4.356, 5.309, 8.281], [2.781, -0.211, 14.497], [9.2, 5.596, 5.342], [2.987, 0.058, 12.944], [3.235, 10.081, 9.852], [6.036, 7.74, 11.384], [9.39, 10.055, 9.05], [1.372, 5.433, 5.389], [4.016, 4.548, 5.27], [2.956, 5.472, 7.483], [5.168, 4.098, 7.557], [2.117, 0.875, 7.887], [0.768, 3.364, 11.566], [3.246, 7.139, 5.45], [9.157, 5.873, 8.515], [7.039, 0.906, 12.828], [4.264, 6.743, 23.385], [9.769, 3.282, 17.672], [0.767, 9.557, 23.34], [6.061, -0.587, 19.274], [0.613, 5.699, 19.174], [0.766, 2.938, 21.85], [4.267, 8.189, 21.863], [7.88, 0.367, 19.266], [6.018, 4.352, 21.369], [2.503, 4.665, 19.263], [7.72, 7.747, 15.766], [7.822, 1.046, 15.419], [4.265, 2.937, 21.852], [2.641, 8.55, 17.803], [2.636, 6.056, 17.728], [6.018, 9.602, 21.379], [0.765, 4.303, 23.325], [7.764, 9.557, 23.34], [7.768, 4.304, 23.325], [2.516, 4.351, 21.369], [5.818, 3.327, 17.793], [9.475, 8.233, 17.843], [4.244, 7.249, 18.209], [7.763, 1.499, 23.381], [0.834, 7.995, 15.905], [7.763, 6.744, 23.384], [2.353, 3.413, 17.661], [6.015, 5.599, 22.955], [7.6, 7.372, 17.82], [4.264, 1.497, 23.383], [0.766, 8.191, 21.866], [2.551, 9.884, 19.338], [0.814, 1.849, 18.119], [2.517, 1.822, 21.568], [9.516, 7.076, 21.574], [7.766, 8.19, 21.864], [9.515, 9.603, 21.384], [6.083, 4.598, 19.254], [6.015, 7.076, 21.572], [2.515, 9.604, 21.381], [9.515, 5.598, 22.955], [9.514, 0.356, 22.964], [2.515, 5.599, 22.955], [0.833, 8.416, 19.643], [9.504, 4.474, 19.322], [0.766, 1.499, 23.38], [9.571, 9.768, 19.221], [6.015, 0.352, 22.962], [4.26, 8.453, 19.794], [9.584, 7.393, 15.11], [1.266, 1.987, 15.977], [5.906, 8.502, 17.797], [0.79, 3.202, 19.745], [4.303, 0.474, 19.625], [7.685, 8.385, 19.681], [9.515, 1.824, 21.57], [4.27, 9.555, 23.337], [5.827, 0.686, 17.656], [4.267, 4.303, 23.326], [4.328, 5.734, 19.56], [7.64, 3.722, 16.045], [0.758, 0.459, 19.627], [0.936, 7.289, 17.836], [9.516, 4.351, 21.368], [6.014, 1.824, 21.569], [7.764, 2.938, 21.851], [2.516, 7.077, 21.573], [4.142, 3.207, 19.693], [4.308, 1.881, 18.081], [2.516, 0.354, 22.963], [7.901, 5.691, 18.942], [0.766, 6.743, 23.384], [9.448, 4.213, 16.034], [7.876, 2.751, 13.875], [7.797, 5.619, 12.708], [7.768, 3.295, 19.725], [5.571, 4.496, 15.776], [9.885, 3.476, 14.44], [9.534, 9.28, 14.371], [2.553, 0.797, 17.851], [0.931, 4.724, 13.2], [7.766, 1.83, 17.473], [2.269, 4.329, 14.996], [7.399, 9.741, 14.448], [5.822, 5.999, 17.468], [2.531, 5.636, 12.082], [9.955, 0.465, 17.474], [9.819, 5.926, 16.614], [4.035, 2.625, 16.011], [9.448, 6.156, 13.553], [0.84, -0.246, 15.439], [6.642, 4.823, 13.906]]}, "run_times": ["melt and quench of 2 cells with the learned potential PET-MAD, 64 runs (164 atoms): 2,820 to 4,438 s each on 4 vCPUs (AMD EPYC, Intel Xeon).", "r²SCAN relaxation in VASP, 128 runs (164 atoms): 998 to 4,667 s each on 16 vCPUs (AMD EPYC, Intel Xeon).", "HSE06 single point in VASP, 4 runs (164 atoms): 1,735 to 1,908 s each on 16 vCPUs (AMD EPYC, Intel Xeon)."]}